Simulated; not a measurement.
{"formula": "Cs2KCa2Cl7", "space_group": "I4/mmm", "property": "relaxed structure and formation energy", "method": {"name": "r²SCAN+rVV10", "program": "dft"}, "notes": ["A learned potential took the relaxation's first steps, and DFT finished it. No distortion of lower symmetry was looked for, except any that an order of spins or orbitals brings, so the crystal may be unstable against one.", "The hull is built from a list of measured and predicted phases of these elements, in the same method. Most of those were relaxed by a learned potential and then loosely by DFT, which in a few left the potential's cell as it was.", "A label such as Cl1 counts that element's sites, in the structure's order.", "The formation energy is relative to bcc Cs, bcc K, fcc Ca and Cl₂ molecules.", "Our list of phases has no other structure of this formula, so none was compared.", "The gap of a halide in r²SCAN+rVV10 is typically 25 to 35% too narrow, by our tests."], "structure": {"cell": {"a": 5.323, "c": 27.57}, "sites": [["Cs", "4e", 0, 0, 0.1817], ["K", "2a", 0, 0, 0], ["Ca", "4e", 0, 0, 0.4029], ["Cl", "2b", 0, 0, 0.5], ["Cl", "4e", 0, 0, 0.3053], ["Cl", "8g", 0, 0.5, 0.0919]], "relaxed_in": "r²SCAN+rVV10", "before_relaxation": {"source": "a calculated one from the Alexandria database", "space_group": "I4/mmm", "cell": {"a": 5.423, "c": 28.072}, "sites": [["Cs", "4e", 0, 0, 0.1829], ["K", "2a", 0, 0, 0], ["Ca", "4e", 0, 0, 0.4028], ["Cl", "2b", 0, 0, 0.5], ["Cl", "4e", 0, 0, 0.3066], ["Cl", "8g", 0, 0.5, 0.0916]]}}, "values": {"formation_energy_eV_per_atom": -2.582, "energy_above_hull_meV_per_atom": 42, "cohesive_energy_eV_per_atom": 3.92, "band_gap_eV": 5.66, "gap_is_direct": false, "least_direct_gap_eV": 5.86, "density_g_per_cm3": 2.69, "volume_Å3_per_atom": 32.55, "magnetic_order": "none", "dimensions_of_bonding": 3, "is_polar": false, "nearest_neighbours_Å": {"Ca–Cl": 2.67, "Cs–Cl": 3.41, "K–Cl": 3.68}, "neighbours": {"Cs": "9 Cl (1 at 3.41, 4 at 3.63 and 4 at 3.78 Å)", "K": "12 Cl (8 at 3.68 and 4 at 3.76 Å) [KCl₁₂ cuboctahedron]", "Ca": "6 Cl (4 at 2.67, 1 at 2.68 and 1 at 2.69 Å) [CaCl₆ octahedron, angles 87 to 93°]", "Cl1": "2 Ca at 2.68 Å (180° apart) and 4 K at 3.76 Å", "Cl2": "1 Ca at 2.69 Å and 5 Cs (1 at 3.41 and 4 at 3.78 Å)", "Cl3": "2 Ca at 2.67 Å (174° apart), 2 Cs at 3.63 Å and 2 K at 3.68 Å"}, "lowest_mixture_of_other_formulas": [{"formula": "CsCaCl3", "space_group": "Pm-3m", "share_of_atoms": 0.833, "formation_energy_eV_per_atom": -2.691, "structure_is_from": "the Materials Project"}, {"formula": "KCl", "space_group": "Fm-3m", "share_of_atoms": 0.167, "formation_energy_eV_per_atom": -2.288, "structure_is_from": "the Materials Project"}], "energy_above_that_mixture_meV_per_atom": 42}, "notes_on_the_results": {"notes": ["Through its 6 Cl, Ca shares corners with 5 Ca (Ca–Cl–Ca 174 to 180°). That count leaves out Cs and K.", "No moments survive from a start with parallel spins.", "The band gap is indirect, from the zone-boundary point k = (0.5, 0.5, 0) to Γ. The least direct gap lies at Γ. Here k is in the reciprocal axes of the conventional cell."], "on_the_method": {"known_error": "On compounds with a large volume per atom in our tests, it missed measured formation enthalpies by 0.06 eV per atom and volumes by 1.7% on average. Its competing phases and elements may have used any of our builds. Put on one zero, their energies agreed within 0.13 meV per atom in nine of ten, but about one magnetic run in fifty ended in another state."}}, "run_times": {"relaxation_and_ground_state": ["The learned potential PET-MAD, first guess at the structure, which DFT may not use (12 atoms): 11 s on 4 vCPUs (Intel Xeon).", "r²SCAN+rVV10 single point (12 atoms, 25 k-points, spin-polarised): 11 s on 4 vCPUs (Intel Xeon).", "r²SCAN+rVV10 relaxation (12 atoms, 25 k-points, 6 steps): 21 s on 4 vCPUs (Intel Xeon).", "r²SCAN+rVV10 relaxation (12 atoms, 100 k-points, 2 steps): 11 s on 16 vCPUs (Intel Xeon).", "r²SCAN+rVV10 single point with band energies (12 atoms, 25 k-points, bands at 30 k-points): 7 s on 16 vCPUs (Intel Xeon).", "r²SCAN+rVV10 single point with band energies (12 atoms, 25 k-points, bands at 19 k-points): 16 s on 4 vCPUs (Intel Xeon).", "Together these used 8.7 vCPU-minutes."]}}